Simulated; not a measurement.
{"formula": "Hf6ZnAl2", "space_group": "P-62m", "property": "Bader charges", "method": {"name": "r²SCAN, with Bader's analysis of the density", "program": "our DFT code", "known_error": "In our tests on over 100 crystals, our DFT code's and VASP's mean charges of an element differed by 0.01 e in the median, and by about 0.3 e at most, in perchlorates, where our DFT code's match a calculation with all the electrons."}, "notes": ["Sites are numbered by element in the order of the structure's list, and are given only where an element's atoms differ by 0.05 e or more.", "A Bader charge is not an oxidation state: in a salt it's usually smaller, and in an alloy it also counts how the atoms share the space.", "Our own script averages the atoms' charges, and gives any maximum of the density on a bond between two like atoms of a non-metal or metalloid to those atoms.", "Electrons between the atoms, as in an electride, count as an atom's unless the density has a maximum there.", "The values leave out spin–orbit coupling."], "structure": {"cell": {"a": 7.844, "c": 3.377}, "sites": [["Hf", "3f", 0.3941, 0, 0], ["Hf", "3g", 0.7308, 0, 0.5], ["Zn", "1a", 0, 0, 0], ["Al", "2d", "1/3", "2/3", 0.5]], "relaxed_in": "r²SCAN", "starting_structure": "a calculated one from the Alexandria database"}, "values": {"mean_charges_e": {"Hf": 0.71, "Zn": -1.74, "Al": -1.27}, "charges_of_unlike_sites_e": {"Hf1": 0.76, "Hf2": 0.67}, "mean_basin_volumes_Å3": {"Hf": 19.0, "Zn": 21.0, "Al": 22.5}}, "ground_state": {"method": "r²SCAN", "program": "our DFT code", "energy_above_hull_meV_per_atom": 36, "magnetic_order": "none"}, "run_times": {"this_property": ["Our DFT code, r²SCAN single point with Bader charges (9 atoms, 735 k-points): 59 s on 4 vCPUs (AMD EPYC)."]}}